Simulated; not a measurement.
{"formula": "Fe4Rh5Cu", "space_group": "P4/mmm", "property": "magnetocrystalline anisotropy and orbital moments", "method": {"name": "r²SCAN with spin–orbit coupling, in the projected form, by second variation, summed by tetrahedra", "program": "dft", "known_error": "On 20 ferromagnetic metals in our tests, given their measured structures and orders, it had the measured easy direction for 16 and the anisotropy constant within a factor of two for 10, but another order can reverse its sign. r²SCAN has no unique form for spins that can tilt. On 60 random magnets with small cells, in the DFT code but with smearing, older PAW data and coarser k-meshes, the spin–orbit part in its multicollinear form, which we trust less, differed from the projected form's by a median of 21%, and had the other sign for 6. In the projected form, second variation came within 10% of self-consistent runs for 56 of the 58 of those that had both."}, "notes": ["The anisotropy is for 0 K, and includes the dipolar energy. We haven't tested the orbital moments against measurements.", "An element's sites are numbered as they come in the structure.", "The remaining notes are on the crystal's structure and ground state.", "r²SCAN puts the magnetic metals Cr, Fe and Co too low in energy beside many of their compounds, so one that has been made can seem unstable, most of all where that element is among its competing phases.", "r²SCAN can give a metal moments that are too large, or that the real one lacks, and can choose the wrong order."], "caution": "The crystal's structure or ground state is in some doubt; see the notes after the results.", "structure": {"cell": {"a": 3.003, "c": 14.717}, "sites": [["Fe", "2g", 0, 0, 0.1024], ["Fe", "2g", 0, 0, 0.3078], ["Rh", "1c", 0.5, 0.5, 0], ["Rh", "2h", 0.5, 0.5, 0.2017], ["Rh", "2h", 0.5, 0.5, 0.4002], ["Cu", "1b", 0, 0, 0.5]], "relaxed_in": "r²SCAN", "starting_structure": "a calculated one from the Alexandria database"}, "values": {"anisotropy_constant_MJ_per_m3": -0.6, "anisotropy_energy_meV_per_magnetic_atom": -0.13, "easy_plane_at_right_angles_to": "c", "direction_is_clear_of_the_k_point_error": true, "field_that_turns_it_out_of_the_plane_T": 0.95, "spin_magnetisation_T": 1.61, "orbital_moments_μB": {"spins along c": {"Fe1": 0.064, "Fe2": 0.066, "Rh1": 0.07, "Rh2": 0.067, "Rh3": 0.061}, "spins along a": {"Fe1": 0.065, "Fe2": 0.056, "Rh1": 0.069, "Rh2": 0.068, "Rh3": 0.058}}}, "ground_state": {"method": "r²SCAN", "program": "dft", "energy_above_hull_meV_per_atom": 9, "magnetic_order": "ferromagnetic"}, "notes_on_the_results": {"notes": ["Spin–orbit coupling is added to the collinear state by second variation. In r²SCAN the spin moments within atomic spheres are Fe1 3.46, Fe2 3.39, Rh1 1.11, Rh2 1.09, Rh3 0.89, Cu 0.06 μB. The magnetic atoms are taken to be those of Fe1 and Fe2.", "The spins lie in the plane at right angles to c. Along c they cost 0.125 meV per magnetic atom more, so K = −0.60 MJ/m³, to within about 0.02 from the k-points and how they are summed.", "In meV per magnetic atom, the energy along a less that along c is made of −0.096 from spin–orbit coupling in second variation with smearing, +0.001 from removing the smearing and −0.031 from the dipolar fields between the atoms (without a sample's shape). Half the change in each element's spin–orbit energy is Fe +0.118, Rh −0.238, Cu +0.029. That splits what two elements cause together equally between them, and would add up to the first part if second order were exact.", "Orbital moments are means over a site's atoms, projected on orthogonalised (Löwdin) atomic orbitals, in second variation, and positive where parallel to the atom's spin.", "As a magnet it has no easy axis, and so no magnetic hardness.", "The dipolar part is summed over the spin density of the run without spin–orbit coupling. It leaves out each atom's field on itself, taking an atom to be all the points that lie nearest to it. With touching spheres as the atoms, it would be −0.030 meV per magnetic atom, in place of −0.031.", "In its projected form, r²SCAN sees the spin density only along the direction that is being tested, so a tilt of the spins away from that direction has no exchange field.", "The finest k-mesh has 7,776 points. The directions' energies are summed on it by tetrahedra, which have no smearing but converge more slowly with the k-mesh. The density, the spin and orbital moments and the elements' shares have a Gaussian smearing of 0.1 eV. The PAW data and the cutoff, of 561 eV, are the defaults of the DFT code.", "The remaining notes are on the crystal's structure and ground state.", "The ground state leaves out spin–orbit coupling, which is strong on Rh, and can change or remove the moments, and with them the order and any gap."]}, "run_times": {"this_property": ["r²SCAN single point (10 atoms, 288 k-points, spin-polarised): 39 s on 4 vCPUs (Intel Xeon).", "NumPy and SciPy, dipolar sum over the spin density: 7 s on 4 vCPUs (Intel Xeon).", "r²SCAN single point with force-theorem magnetic anisotropy, continued from the converged state, 2 runs (10 atoms, 288 k-points, spin-polarised): 5.5 min (2,304-point k-mesh for the non-self-consistent bands) and 13 min (7,776-point k-mesh for the non-self-consistent bands) on 4 vCPUs (Intel Xeon).", "Together these used 76 vCPU-minutes."]}}